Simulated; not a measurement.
{"formula": "Ca4IrGa12", "space_group": "Im-3m", "property": "Mössbauer parameters", "of": {"nucleus": "193Ir"}, "method": {"name": "r²SCAN", "program": "dft", "known_error": "In our tests its isomer shifts missed 7 measured ones by 0.12 mm/s on average, of a range of 2.5, but none was in an alloy."}, "notes": ["The parameters are for atoms at rest. They are calculated with harder PAW data than usual. Velocities are for the γ ray of 73 keV.", "The isomer shift is against Ir metal, from the density at the nucleus by a straight line that is fitted to the measured shifts of 7 sites. So few sites make the known error itself unsure, and five of them are complex ions, which we calculated in salts of our own choice.", "The values leave out spin–orbit coupling."], "structure": {"cell": {"a": 8.665}, "sites": [["Ca", "8c", 0.25, 0.25, 0.25], ["Ir", "2a", 0, 0, 0], ["Ga", "12d", 0.25, 0, 0.5], ["Ga", "12e", 0.2905, 0, 0]], "relaxed_in": "r²SCAN", "starting_structure": "a calculated one from the Alexandria database"}, "values": {"sites": {"Ir": {"isomer_shift_mm_per_s": -0.13, "quadrupole_splitting_mm_per_s": 0}}}, "ground_state": {"method": "r²SCAN", "program": "dft", "energy_above_hull_meV_per_atom": 113, "magnetic_order": "none"}, "notes_on_the_results": {"notes": ["By Löwdin's projections, Ir's d orbitals hold 8.08 electrons. These counts move charge from anions to cations, so they compare only between sites with like neighbours, and to about 0.03 electron."]}, "run_times": {"this_property": ["r²SCAN single point with electric field gradients (17 atoms, 9×9×9 k-mesh, 800 eV cutoff): 49 s on 16 vCPUs (Intel Xeon).", "r²SCAN single point with electric field gradients (17 atoms, 7×7×7 k-mesh, 800 eV cutoff): 47 s on 4 vCPUs (AMD EPYC).", "r²SCAN single point (17 atoms, 7×7×7 k-mesh): 77 s on 4 vCPUs (Intel Xeon).", "Together these used 21 vCPU-minutes."]}}